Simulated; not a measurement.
{"step": "Ta((CH3)3CN)(N(CH3)2)(NH3)* → Ta((CH3)3CN)(N(CH3)2)(NH2)* + H*", "face": "ε-TaN(10-11)", "about": "Part of a network of reactions for the thermal atomic layer deposition of TaN on itself. The slab was cut from the crystal at rev-vdW-DF2's lattice (a = 5.210, c = 2.913 Å), and is 9.2 Å thick, with its lowest 58% of atoms held and N outermost. In rev-vdW-DF2 it had the lowest surface energy of 12 endings with the film's own formula, of 4 low-index faces that aren't polar, each in its smallest cell. In rev-vdW-DF2's tests of this slab with Cl, CO and an adatom, a finer k-mesh than the energies' moved an energy of adsorption by up to 0.02 eV (0.7%), a wider cell (where the site was the same) by 0.006 eV (0.3%), and more held layers by 0.03 eV (1.1%), where the percentages are of those energies' mean size. Vibrations are taken on a rigid slab, so by the reduced mass the stretch of a bond to one of its N, other than H's, can be a quarter or more too low. The film is taken to be this form of the crystal, though it may grow in another, or be amorphous.", "method": "Plane-wave PAW DFT in our DFT code. rev-vdW-DF2 made the structures and vibrations, from starts that learned potentials proposed, and r²SCAN+rVV10, optB88-vdW and RPBE are single points on those structures. optB88-vdW is close kin to rev-vdW-DF2, so their agreement shows little, and RPBE has no dispersion, so it binds large fragments too weakly. A star marks what is adsorbed. Each fragment is alone in its cell on a clean face, where a film that grows is crowded and rough. Energies are electronic, with no zero-point energy unless they say so. The slab is Ta84N84, with its lowest 98 atoms held, in a cell of 1.96 nm² by 27.5 Å, with a dipole correction. Its k-mesh is 2×2 shifted for structures and 2×2 shifted for energies, which are extrapolated from a Gaussian smearing of 0.2 eV. Each energy had a search for lower electronic states. rev-vdW-DF2's also tested for a magnet, and the other methods have spin only where it found one. Wavenumbers are with the slab held still, so by the reduced mass the stretch of a bond to one of its atoms is too low, by up to about half where that atom is much the lighter. Reactants and products are each at their lowest found, and apart, from runs that aren't among those timed here. Atoms count as bonded within 1.22 times the sum of their covalent radii plus 0.1 Å, and hollows of different stacking aren't told apart.", "search": "The learned potential PET-MAD began 18 scans and 40 guesses with the bonds half made, and refined the lowest, which it also tried at 24 other places. Another learned potential climbed from 32 copies of the lowest tops. DFT tried 4 of the lowest paths, and a lower one may exist. Moves between sites and conformers are taken to be faster than the step. One calculator jumped between all these structures, which is the likely cause of any warning on its trajectory's energy.", "known_errors": ["Against 15 barriers of small molecules on Ru, Rh, Ir and NiAl, derived from measurements (three are those of functionals that match molecular beams, one of them RPBE), the mean absolute error was 0.41 eV (46% of the mean size) in rev-vdW-DF2, 0.50 (55%) in r²SCAN+rVV10, 0.35 (39%) in optB88-vdW and 0.16 (18%) in RPBE. On average rev-vdW-DF2 put the 7 from the gas 0.56 eV (77%) too low, the 5 splittings on the surface 0.29 eV (31%) too low and the 3 recombinations 0.28 eV (22%) too high. In rev-vdW-DF2, 29 differences between them of over 0.2 eV (0.87 on average) were 58% off, and 86% had the right sign. So rev-vdW-DF2 missed our pass mark (0.2 eV and 25%, with differences under 50% off and 85% right in sign). RPBE met it. Trends between faces are barely tested. No measured case had a halogen, a precursor or a large ligand, or was on Mo or a silicide.", "In all 26 whole reactions that were checked against tabulated enthalpies (of metal halides, carbonyls and RuO₄), all four methods put the way from the gaseous precursor to the film too far uphill, by a mean 1.6 to 1.9 eV a molecule (47% to 57% of the mean size). Their spread doesn't show this error, and how it's shared among the steps is unknown.", "A random 162 steps were searched again on PET-MAD alone, about three times as hard and from another seed. In rev-vdW-DF2 its top was over 0.1 eV lower (about 14% of a typical barrier) in 24, and that much higher in 11. Only 10 of the lower ones were converged saddles that lead to the products, and those were at most 0.5 eV lower.", "As a test of the program alone, VASP made r²SCAN+rVV10 single points on the same structures for 1099 steps of smaller fragments without spin. Its barriers differed from our DFT code's by a mean 0.004 eV (0.6% of their mean size), and by at most 0.03."], "outcome": "The top is a saddle that was converged on DFT's forces, with a negative curvature along its mode. DFT relaxations from its two sides gave the structures before and after it. Those could stop at 0.05 eV/Å, so either may be a shelf and no true minimum.", "top_above_the_reactants_eV": {"rev-vdW-DF2": 0.55, "r²SCAN+rVV10": 0.52, "optB88-vdW": 0.58, "RPBE": 0.57, "range": "0.06 eV, 11% of their mean size (0.06 eV without RPBE)"}, "reaction_energy_eV": {"rev-vdW-DF2": -1.4, "r²SCAN+rVV10": -1.5, "optB88-vdW": -1.45, "RPBE": -1.46, "range": "0.10 eV, 7% of their mean size (0.10 eV without RPBE)", "signs": "agree"}, "rates": {"about": "By transition-state theory, at kT/h over the highest in free energy of the top and the two sides, with no tunnelling, diffusion or count of equivalent paths. Where two fragments meet, a constant is per site, and is to be multiplied by both coverages. The adsorbate's atoms vibrate harmonically on a rigid slab, with imaginary modes and those under 50 cm⁻¹ raised to that, which understates the entropy of what is loosely bound.", "°C": [200, 300, 400], "forward": {"rev-vdW-DF2_zero_point_change_to_the_top_eV": -0.17, "rev-vdW-DF2_prefactor_over_the_top_at_300_°C_per_s": "2.3e+12", "log10_rate_constant_per_s": {"rev-vdW-DF2": [8.3, 9.0, 9.6], "r²SCAN+rVV10": [8.6, 9.3, 9.8], "optB88-vdW": [7.9, 8.7, 9.3], "RPBE": [8.0, 8.8, 9.4], "range": [0.7, 0.6, 0.5], "range_without_RPBE": [0.7, 0.6, 0.5]}}, "backward": {"rev-vdW-DF2_zero_point_change_to_the_top_eV": -0.04, "rev-vdW-DF2_prefactor_over_the_top_at_300_°C_per_s": "4.3e+12", "log10_rate_constant_per_s": {"rev-vdW-DF2": [-7.8, -4.2, -1.6], "r²SCAN+rVV10": [-8.5, -4.8, -2.2], "optB88-vdW": [-8.6, -4.9, -2.2], "RPBE": [-8.7, -4.9, -2.3], "range": [0.9, 0.7, 0.7], "range_without_RPBE": [0.8, 0.7, 0.6]}}}, "in_rev-vdW-DF2": {"apart": {"Ta((CH3)3CN)(N(CH3)2)(NH3)*": "Ta to 1 N and 4 Ta; N to 1 Ta (×2)", "Ta((CH3)3CN)(N(CH3)2)(NH2)*": "Ta to 1 N and 4 Ta; N to 1 Ta (×2)", "H*": "H to 2 Ta"}, "along_the_path": {"before": {"eV_against_the_top_on_the_structures_mesh": -0.55, "parting_N25–H27_Å": 1.05, "bonded": "Ta to 1 N and 4 Ta; N to 1 Ta (×2)"}, "top": {"eV_against_the_top_on_the_structures_mesh": 0.0, "parting_N25–H27_Å": 1.44, "bonded": "Ta to 1 N and 4 Ta; N to 1 Ta (×2); H to 1 N"}, "after": {"eV_against_the_top_on_the_structures_mesh": -0.39, "parting_N25–H27_Å": 2.6, "bonded": "Ta to 1 N and 4 Ta; N to 1 Ta (×2); H to 1 N and 1 Ta"}}, "at_the_top": {"bonds_to_the_slab_Å": {"Ta1–N(s)": [2.13], "Ta1–Ta(s)": [2.74, 3.07, 3.27, 3.6], "N15–Ta(s)": [2.06], "N20–Ta(s)": [2.25], "H27–N(s)": [1.25]}, "own_bonds_Å": {"C2–C6": 1.54, "C6–C7": 1.53, "C6–C11": 1.53, "Ta1–N15": 2.01, "C6–N15": 1.49, "Ta1–N20": 2.18, "C16–N20": 1.49, "N20–C21": 1.48, "Ta1–N25": 2.12}, "bader_charge_e": 0.05, "bader_charges_e": {"Ta1": 1.7, "C2": -0.04, "C6": 0.34, "C7": 0.02, "C11": 0.02, "N15": -1.34, "C16": 0.26, "N20": -1.2, "C21": 0.3, "N25": -1.22}, "work_function_eV": {"clean": 4.27, "with_it": 3.37}, "d_band_centre_of_the_bonded_atoms_when_clean_eV": 0.9, "largest_move_of_a_slab_atom_Å": 0.2, "wavenumbers_cm-1": "1108i 60 73 78 97 106 108 139 142 161 173 189 219 226 236 241 247 263 277 288 291 353 390 406 422 425 460 484 491 519 644 652 711 761 881 888 896 913 923 1005 1009 1012 1063 1091 1125 1126 1158 1194 1195 1198 1276 1334 1350 1375 1383 1411 1414 1415 1419 1422 1428 1432 1439 1447 1450 1452 1482 2865 2896 2898 2928 2940 2943 2964 2966 2987 2995 2995 3002 3005 3010 3025 3346 3435", "structure_Å": "Ta1 0.00 0.00 1.34; C2 -1.62 0.15 3.82; H3 -2.08 0.21 4.81; H4 -1.34 -0.90 3.65; H5 -0.70 0.78 3.87; C6 -2.58 0.65 2.72; C7 -3.84 -0.23 2.72; H8 -4.54 0.10 1.94; H9 -4.34 -0.17 3.70; H10 -3.59 -1.28 2.51; C11 -2.96 2.11 3.02; H12 -3.67 2.49 2.27; H13 -2.08 2.77 3.00; H14 -3.44 2.18 4.01; N15 -1.91 0.60 1.39; C16 1.70 -2.08 2.62; H17 2.13 -3.09 2.69; H18 2.49 -1.41 2.26; H19 1.39 -1.77 3.64; N20 0.54 -2.08 1.69; C21 -0.46 -3.04 2.21; H22 -1.41 -2.96 1.67; H23 -0.10 -4.08 2.08; H24 -0.65 -2.87 3.28; N25 1.08 1.76 1.82; H26 0.62 2.53 2.32; H27 1.34 2.14 0.45; H28 2.01 1.62 2.22; Ta(s) 0.32 0.56 -1.32; Ta(s) -2.15 -1.85 -0.88; Ta(s) -2.31 1.50 -0.42; Ta(s) 1.17 -2.18 -0.47; N(s) 1.71 -0.23 0.09; N(s) 1.37 2.42 -0.77"}}, "notes": ["Whatever has over nine atoms other than H is in a wider cell than the rest. Each energy is taken against its own cell's clean slab."], "run_times": ["a search for a fragment's poses with the learned potential PET-MAD (196 atoms): 1,677 s on 16 vCPUs (Intel Xeon).", "a search for a step's saddles with the learned potential PET-MAD (196 atoms): 3,195 s on 16 vCPUs (Intel Xeon).", "a run of our DFT code that needed more memory, 8 runs (168 to 196 atoms): 312 to 4,711 s each on 16 vCPUs (AMD EPYC, Intel Xeon).", "a run of our DFT code that needed more memory, 6 runs (196 atoms): 898 to 3,753 s each on 32 vCPUs (AMD EPYC, Intel Xeon).", "rev-vdW-DF2 search for a saddle and its ends in our DFT code, with the learned potential PET-MAD choosing the steps (196 atoms): 8,901 s on 60 vCPUs (AMD EPYC).", "rev-vdW-DF2 relaxation of a slab in our DFT code (168 atoms): 202 s on 16 vCPUs (Intel Xeon).", "rev-vdW-DF2 single point on a slab in our DFT code, with a search for lower electronic states, 2 runs (168 to 196 atoms): 814 to 890 s each on 32 vCPUs (AMD EPYC).", "r²SCAN+rVV10 single point on a slab in our DFT code, with a search for lower electronic states, 2 runs (168 to 196 atoms): 800 to 1,000 s each on 16 vCPUs (Intel Xeon).", "optB88-vdW single point on a slab in our DFT code, with a search for lower electronic states, 2 runs (168 to 196 atoms): 251 to 496 s each on 16 vCPUs (AMD EPYC, Intel Xeon).", "RPBE single point on a slab in our DFT code, with a search for lower electronic states, 2 runs (168 to 196 atoms): 188 to 431 s each on 16 vCPUs (Intel Xeon).", "rev-vdW-DF2 single point on a slab in our DFT code, with a search for lower electronic states (168 atoms): 192 s on 16 vCPUs (AMD EPYC).", "searches for saddles and their ends with a learned potential, and not DFT (196 atoms): 33 s on one shared H100.", "rev-vdW-DF2 search for a saddle and its ends in our DFT code, with the learned potential PET-MAD choosing the steps (196 atoms): 3,335 s on 16 vCPUs (AMD EPYC).", "rev-vdW-DF2 force constants of an adsorbate by finite differences in our DFT code, 5 runs (196 atoms): 5,847 to 12,346 s each on 60 vCPUs (Intel Xeon)."]}